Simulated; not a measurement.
{"subject": "Segregation of W in place of Sc to the Σ5 (210)[001] symmetric tilt boundary of Al3Sc (L12)", "series": ["Guests in place of Sc at the Σ5 (210)[001] symmetric tilt boundary of Al3Sc (L12), in which the guest changes", "W in place of Sc at the grain boundaries of Al3Sc (L12), in which the boundary changes"], "method": "Plane-wave PAW r²SCAN, at a cutoff of 330 eV, with no spin–orbit coupling, zero-point energy or entropy. The periodic cell has 168 sites and one guest for every 1.12 nm² of the boundary, 9.1 Å from its images. Its size is fixed, and its second boundary, whose atoms are held, is 13.2 Å away. The learned potential PET-MAD proposed forms at the boundary from 23 starts. r²SCAN relaxed 2 of those forms, mostly the likeliest to be lowest. The perfect crystal, in a cell of 108 sites, was searched likewise. Throughout, the perfect crystal included, the guest replaces one Sc atom. It may prefer another sort of site, which isn't compared here. A guest beside a vacancy wasn't tried, and a large one may lie lower there. Relaxations ran to 0.015 eV/Å, looser than the program's default, on 3 k-points with a Gaussian smearing of 0.25 eV. Each energy is a single point on 18 k-points, at a smearing of 0.15 eV, with a search for lower electronic states, extrapolated to no smearing. In those the program solves a few k-points and interpolates to the rest, which isn't its default, and the search's trials take a coarser mesh. The other cells' meshes are about as dense. The other methods are such single points on r²SCAN's lowest structures, scaled to their own volume of Al3Sc: PBEsol (330 eV, lengths × 0.9961) and RPBE (330 eV, lengths × 1.0128). Neighbours are an element's atoms up to 1.25 times as far as its nearest. A Bader charge is left out where the program warned that the basins are ill-defined. A segregation energy is a form's energy less that of the guest's lowest form in the perfect crystal, so a negative one means that the boundary binds it. Whether the guest would dissolve or precipitate isn't tested.", "known_errors": "In our tests on 6 cases in conducting compounds, twice the area moved the lowest segregation energy by 0.03 eV on average (3% of the mean size, and at most 0.05 eV), and the change in the work of separation by 0.02 eV on average (2% of the mean size, and at most 0.03 eV). Harder searches on other potentials found a form over 0.05 eV lower, in the bulk or at the boundary, in 1 of 20 random cases, and on the faces in 1 of 20. The wider cells were of NiAl, RuAl and TiN, the searches were in those, ZrN and TaN, and neither had a silicide or an antisite.", "lab_check": "Too few measurements could be compared to pass or fail our segregation energies in conducting compounds. Against the only one, a loosely measured free energy in NiAl, r²SCAN bound the guest too strongly, by 438% of the measured size.", "clean_boundary": {"method": "r²SCAN", "crystal": "L12", "sigma": 5, "disorientation_deg": 36.87, "energy_J_m2": 0.9, "excess_volume_A": 0.41, "work_of_separation_J_m2": 2.28, "roomiest_hole_radius_A": 2.34, "roomiest_hole_radius_in_the_bulk_A": 2.04, "repeat_in_coincidence_cells": 1, "found_by": "A search of 1,721 trials on interatomic potentials, ranked by the learned PET-MAD, varied the grains' slide, the boundary's number of atoms and its repeat, at the crystal's composition. r²SCAN relaxed the lowest candidates, and this is the lowest of those that ended soundly, or the simplest that ties with it. Another form lies within 3% of its energy."}, "in_the_perfect_crystal": [{"form": "in place of Sc", "r²SCAN": {"site_without_the_guest": {"neighbours": "12 Al at a mean 2.89 Å", "Voronoi_volume_A3": 17.1}, "guest_to_neighbours_A": {"Al": [2.84, 2.84, 2.84, 2.84, 2.84, 2.84, 2.84, 2.84, 2.84, 2.84, 2.84, 2.84]}, "guest_Voronoi_volume_A3": 16.2, "largest_move_of_the_host_A": 0.05, "guest_Bader_charge_e": -2.49}}], "at_the_boundary": [{"form": "in place of Sc, 3.0 Å from the plane (the tightest site)", "such_places_per_nm2": 5.36, "r²SCAN": {"site_without_the_guest": {"neighbours": "11 Al at a mean 2.89 Å", "Voronoi_volume_A3": 18.4}, "guest_to_neighbours_A": {"Al": [2.66, 2.75, 2.75, 2.76, 2.77, 2.79, 2.79, 2.84, 2.84, 2.85, 2.9]}, "guest_Voronoi_volume_A3": 16.3, "largest_move_of_the_host_A": 0.22, "segregation_energy_eV": -0.43}}, {"form": "in place of Sc, 1.3 Å from the plane (the roomiest site)", "such_places_per_nm2": 5.36, "r²SCAN": {"site_without_the_guest": {"neighbours": "13 Al at a mean 3.08 Å and 7 Sc at a mean 4.34 Å", "Voronoi_volume_A3": 20.7}, "guest_off_that_site_A": 0.65, "guest_to_neighbours_A": {"Al": [2.61, 2.68, 2.68, 2.72, 2.76, 2.76, 2.81, 2.81, 2.97, 2.97]}, "guest_Voronoi_volume_A3": 17.1, "largest_move_of_the_host_A": 0.47, "segregation_energy_eV": 0.3}}], "lowest_form": {"segregation_energy_eV": {"r²SCAN": -0.43, "PBEsol": -0.4, "RPBE": -0.4}, "agreement": "The methods agree on the sign. In r²SCAN, PBEsol and RPBE the boundary binds the guest. They span 0.03 eV, or 7% of the largest."}, "cohesion": {"method": "The cell is parted at the weakest cut that was found for the clean boundary (others may be as weak) by 13 Å of vacuum, with a dipole correction, and relaxed. The change in the work of separation is the guest's energy on the faces less that in its lowest form at the boundary (Rice and Wang's measure), so a positive one strengthens it and a negative one embrittles it. This is ideal brittle parting, with no plasticity, and it matters only as far as the guest gathers there. r²SCAN relaxed 2 of the potential's forms on the faces.", "lab_check": "Too few measurements could be compared to pass or fail our changes to cohesion in conducting compounds. r²SCAN had the right sign for 0 of 2 guests that mechanical tests find to strengthen NiAl's boundaries, or for 2 of 2 with the guest left where the cut finds it. No other compound was checked.", "with_the_guest_in_its_lowest_form_on_or_just_under_either_face": {"form": "in place of Sc, 2.9 Å beneath the outermost plane of a face that ends in Al", "r²SCAN": {"site_without_the_guest": {"neighbours": "11 Al at a mean 2.88 Å", "Voronoi_volume_A3": 18.4}, "guest_to_neighbours_A": {"Al": [2.68, 2.75, 2.75, 2.76, 2.77, 2.79, 2.79, 2.82, 2.84, 2.89, 2.89]}, "guest_Voronoi_volume_A3": 16.4, "largest_move_of_the_host_A": 0.18, "guest_Bader_charge_e": -3.02, "change_in_work_function_eV": -0.02, "segregation_energy_eV": -0.74}, "change_in_work_of_separation_eV_per_guest": {"r²SCAN": -0.3, "PBEsol": -0.28, "RPBE": -0.25}, "at_this_coverage": {"r²SCAN": {"J_m2": -0.04, "percent_of_the_clean_work": -1.9}}, "agreement": "The methods agree on the sign. In r²SCAN, PBEsol and RPBE it lowers the work of separation of the boundary. They span 0.05 eV, or 17% of the largest."}, "with_the_guest_left_where_that_cut_finds_it": "the same form"}, "structure": {"about": "The lowest form at the boundary, relaxed in r²SCAN, in Å, from the guest outwards. The boundary is normal to z.", "cell": [[12.26, 0.0, 0.0], [0.0, 9.138, 0.0], [0.0, 0.0, 26.415]], "atoms": "W 0.00 0.00 0.00; Al 0.00 0.87 -2.51; Al 2.03 -0.94 -1.60; Al -2.03 -0.94 -1.60; Al -2.01 1.77 -0.67; Al 2.02 1.77 -0.67; Al -1.89 0.80 1.89; Al 1.89 0.81 1.89; Al 0.00 -2.77 -0.63; Al 1.93 -1.84 0.99; Al -1.94 -1.84 0.99; Al 0.00 2.63 1.22; Sc 0.00 -1.87 -3.40; Sc 0.00 3.61 -1.55; Sc 4.08 -0.06 0.24; Sc -4.08 -0.06 0.24; Sc 0.00 -3.51 2.40; Al -2.06 -1.20 3.52; Al 2.07 -1.20 3.52; Sc 0.00 1.00 4.15; Al -2.05 2.68 -3.38; Al 2.05 2.68 -3.38; Al -2.05 -0.04 -4.33; Al 2.05 -0.04 -4.33; Al -4.08 0.87 -2.48; Al 4.08 0.87 -2.48; Al -2.04 -3.70 -2.42; Al 2.04 -3.70 -2.42; Al 1.99 3.33 2.98; Al -1.99 3.33 2.98; Al 4.04 -2.81 -0.58; Al -4.04 -2.81 -0.58; Al -2.01 4.54 0.37; Al 2.01 4.54 0.37; Al 4.04 2.65 1.31; Al -4.04 2.65 1.31; Al 0.00 -1.92 5.18; Sc 0.00 1.79 -5.23; Sc 4.08 -1.88 -3.36; Sc -4.08 -1.88 -3.36; Sc -4.06 3.59 -1.49; Sc 4.06 3.59 -1.50; Sc -4.04 1.05 4.06; Sc 4.04 1.05 4.06; Sc -4.03 -3.55 2.34; Sc 4.03 -3.55 2.34; Al -2.04 -3.70 4.51; Al 2.04 -3.70 4.51; Al 0.00 4.52 -4.28; Al 0.00 -0.95 -6.16; Al -2.05 -2.82 -5.17; Al 2.05 -2.82 -5.17; Al -2.04 2.60 5.48; Al 6.13 -0.96 -1.58; Al 2.04 2.60 5.48; Al -6.13 1.77 -0.65; Al -2.05 -0.08 6.11; Al 2.05 -0.08 6.11; Al 6.13 0.94 1.95; Al 6.13 -1.97 0.97; Al -4.09 -1.90 5.16; Al 4.09 -1.90 5.16; Sc 4.09 1.78 -5.23; Sc -4.09 1.78 -5.23; Al -6.13 -1.15 3.44; Al 0.00 1.72 7.08; Al 2.04 3.59 -6.09; Al -2.04 3.59 -6.09; Al 4.09 4.51 -4.26; Al -4.09 4.51 -4.26; Al -4.09 -0.95 -6.14; Al 4.09 -0.95 -6.14; Al -2.04 0.85 -7.12; Al 2.05 0.85 -7.12; Al -6.13 2.70 -3.36; Al 6.13 -0.06 -4.33; Al -6.13 -3.71 -2.40; Al 6.13 4.49 0.38; Al 6.13 3.41 3.01; Sc 0.00 4.48 6.23; Al -2.05 -2.83 7.12; Al 2.05 -2.83 7.12; Sc 0.00 -3.72 -7.01; Sc 0.00 -1.01 7.98; Al -2.04 -1.82 -7.72; Al 2.05 -1.82 -7.72; Al -4.08 1.71 7.05; Al 4.09 1.71 7.05; Al -6.13 -3.62 4.47; Al 0.00 2.65 -8.04; Al -6.13 -2.82 -5.15; Al -6.13 2.57 5.47; Al -6.13 -0.08 6.07; Sc 4.10 4.48 6.21; Sc -4.10 4.48 6.21; Sc -4.09 -3.72 -7.00; Sc 4.09 -3.72 -7.00; Sc -4.09 -1.01 7.98; Sc 4.09 -1.01 7.98; Al 2.05 3.58 8.05; Al -2.05 3.58 8.05; Sc 0.00 -0.27 -9.10; Al 2.04 0.83 8.89; Al -2.04 0.83 8.89; Al 6.13 3.60 -6.08; Al -4.09 2.65 -8.04; Al 4.09 2.65 -8.04; Al -6.13 0.85 -7.11; Al 0.00 -3.74 8.95; Al -6.13 -2.83 7.11; Al -2.04 4.40 -8.71; Al 2.04 4.40 -8.71; Sc -4.09 -0.27 -9.10; Sc 4.09 -0.27 -9.10; Al -6.13 -1.83 -7.72; Al -2.04 1.92 -9.76; Al 2.04 1.92 -9.76; Sc 0.00 2.66 9.84; Al 2.04 -1.91 9.84; Al -2.04 -1.91 9.84; Al 4.09 -3.74 8.94; Al -4.09 -3.74 8.94; Al -2.04 -2.65 -10.19; Al 2.04 -2.65 -10.19; Al -6.13 3.58 8.04; Al 0.00 -0.08 10.74; Al -6.13 0.83 8.88; Sc 4.09 2.66 9.84; Sc -4.09 2.66 9.84; Al -2.04 -0.17 -11.24; Al 2.04 -0.17 -11.24; Al -4.09 -0.08 10.74; Al 4.09 -0.08 10.74; Al -6.13 4.40 -8.71; Sc 0.00 4.29 -10.84; Al -6.13 1.92 -9.76; Al -6.13 -1.91 9.84; Al -2.04 4.49 10.80; Al 2.04 4.49 10.80; Al -2.04 1.73 11.63; Al 2.04 1.73 11.63; Sc 0.00 -2.81 11.70; Al 0.00 -1.92 -11.90; Al -6.13 -2.65 -10.19; Sc -4.09 4.29 -10.84; Sc 4.09 4.29 -10.84; Al 2.04 2.73 -12.23; Al -2.04 2.73 -12.23; Sc -4.09 -2.81 11.70; Sc 4.09 -2.81 11.70; Al -4.09 -1.92 -11.90; Al 4.09 -1.92 -11.90; Al 2.04 -0.99 12.56; Al -2.04 -0.99 12.56; Al -6.13 -0.17 -11.24; Sc 0.00 0.83 -12.95; Al 0.00 3.60 12.62; Al -6.13 4.49 10.79; Al -6.13 1.73 11.63; Al 2.04 -3.73 -12.83; Al -2.05 -3.73 -12.83; Sc -4.09 0.83 -12.95; Sc 4.09 0.83 -12.95; Al -4.09 3.60 12.61; Al 4.09 3.60 12.61; Al -6.13 2.73 -12.23; Al 6.13 -0.99 12.56; Al 6.13 -3.73 -12.83"}, "run_times": ["relaxations with the learned potential PET-MAD, which propose the guest's sites, 3 runs (108 to 168 atoms): 54 to 391 s each on 16 vCPUs (AMD EPYC, Intel Xeon).", "r²SCAN relaxation, 11 runs (108 to 168 atoms): 29 to 225 s each on 8 vCPUs (AMD EPYC, Intel Xeon).", "r²SCAN single point, with a search for lower electronic states, in the DFT code, 2 runs (108 atoms): 216 to 308 s each on 8 vCPUs (AMD EPYC).", "PBEsol stresses of the perfect crystal, for its lattice, in the DFT code (4 atoms): 5 s on 16 vCPUs (AMD EPYC).", "PBEsol single point, with a search for lower electronic states, in the DFT code, 2 runs (108 atoms): 117 to 139 s each on 8 vCPUs (AMD EPYC).", "RPBE stresses of the perfect crystal, for its lattice, in the DFT code (4 atoms): 5 s on 16 vCPUs (AMD EPYC).", "RPBE single point, with a search for lower electronic states, in the DFT code, 2 runs (108 atoms): 106 to 137 s each on 8 vCPUs (AMD EPYC).", "r²SCAN single point, with a search for lower electronic states, in the DFT code, 5 runs (168 atoms): 23 to 32 s each on one H200.", "PBEsol single point, with a search for lower electronic states, in the DFT code, 2 runs (168 atoms): 18 to 24 s each on one H200.", "PBEsol single point, with a search for lower electronic states, in the DFT code, 2 runs (168 atoms): 18 to 27 s each on one H100.", "RPBE single point, with a search for lower electronic states, in the DFT code, 4 runs (168 atoms): 19 to 24 s each on one H200."]}